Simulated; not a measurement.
{"formula": "Dy2OS2", "space_group": "Pnma", "property": "doping limits", "method": {"name": "r²SCAN supercells of the charged native defects, at one k-point, corrected for their size, and set against HSE06's band edges", "program": "VASP 6.6.1, with our DFT code for the band edges and the permittivity, and pydefect 0.10.1 for the correction", "known_error": "Where two crystals' limits differed by 0.75 eV or more, the one with the lower value had reached the higher measured carrier density in 26 of 26 p-type pairs, mostly against three oxides, and 36 of 47 n-type ones, and in wide gaps the limits can be too hopeful by 0.7 eV or more."}, "notes": ["The limits are from vacancies of Dy, O and S; interstitial Dy, O and S; the antisites O on Dy, S on Dy, Dy on O and Dy on S. Net charges are in brackets, with any spin. With its electrons paired, each is taken at its usual charges, or, if it has none, at growing charges of both signs, up to one that is too great for it, and beyond 4 only as far as its ions' full charges lead. Unpaired electrons are tried where one of those states has a level for them. A listed state needn't be the defect's stable one anywhere in the gap, and at a high charge may include carriers that the host traps beside it. The supercell has 80 atoms, and its images lie 10.1 Å apart. There, at one mean-value k-point, away from Γ, VASP relaxed 117 defect structures with PBEsol, and then, with r²SCAN, each defect's best at each charge that it held. A relaxation stops, often at its first step in the second functional, once it is predicted to gain under 4 meV more in the first or 8 meV in the second, and that gain is counted. One that runs out of steps may have up to 50 meV left. The size correction (after Kumagai and Oba) uses a static permittivity of 15.3 to 18.1 by axis.", "A limit is the Fermi level at which the first of these native defects costs nothing, and says nothing of whether a dopant dissolves or is shallow.", "The remaining notes are on the crystal's structure and ground state.", "Dy is calculated as trivalent, with its 4f electrons held in the core, so their moment and levels are left out. Its PAW file is pslibrary's, regenerated with an added f projector that was set by agreement with VASP.", "The gap in r²SCAN is usually too narrow, but the 4f levels that are left out, above all Pr's and Tb's, can really lie inside a wide gap, and make the real one narrower still."], "caution": "Some of these results are doubtful; see the notes after them.", "structure": {"cell": {"a": 15.536, "b": 3.796, "c": 6.727}, "sites": [["Dy", "4c", 0.0408, 0.25, 0.2054], ["Dy", "4c", 0.1645, 0.25, 0.7557], ["O", "4c", 0.0307, 0.25, 0.8689], ["S", "4c", 0.3187, 0.25, 0.5454], ["S", "4c", 0.4004, 0.25, 0.0133]], "relaxed_in": "r²SCAN", "starting_structure": "a measured one from the Crystallography Open Database"}, "values": {"host_band_gap_eV": 3.13, "p_type_limit_above_valence_band_eV": 0.42, "n_type_limit_below_conduction_band_eV": -0.44, "growth_for_these_limits": "the best for each doping"}, "ground_state": {"method": "r²SCAN", "program": "our DFT code", "energy_above_hull_meV_per_atom": 12, "magnetic_order_without_4f_moments": "none"}, "notes_on_the_results": {"notes": ["Aligned by the mean electrostatic potential, HSE06's valence-band top lies 0.41 eV below r²SCAN's, and its conduction-band bottom 0.14 eV above r²SCAN's, whose gap is 2.58 eV with the supercell's settings. The 4f electrons of Dy are held in the core, so any band edge, level or trapping that they would bring is left out. The chemical potentials are bounded by the crystal's competing phases, calculated in our DFT code with r²SCAN at 0 K, and by O₂ at 1000 K and 1 bar, with free energies from CODATA and the NIST-JANAF tables. Any lower form of its own formula is ignored. These energies put the crystal 12 meV per atom above its competing phases of other formulas, which is within the functional's error, so it is taken as level with them, which narrows the chemical potentials' range or fixes them.", "p-type limit: 0.42 eV, counted from the valence-band top into the gap. With the Fermi level there, the O vacancy (2+) costs nothing. This is with chemical potentials, counted from the elements at 0 K, of −5.96 eV for Dy, −2.91 eV for O and −0.05 eV for S, in equilibrium with solid Dy₂O₂S from the Materials Project, solid Dy₂S₃ (structure by analogy) and solid Dy₆S₁₁ (structure by analogy). The limit depends on how stable solid Dy₂S₃ and solid Dy₆S₁₁ really are, for which only a predicted structure was used.", "In that growth, with the Fermi level at the valence-band top, the formation energies, in the order in which the donors would pin it, are −0.85 eV for the O vacancy (2+), 0.04 eV for the S vacancy (2+), 1.09 eV for interstitial Dy (3+), 1.99 eV for Dy on S (5+), 3.12 eV for Dy on O (5+), 3.54 eV for Dy on S (4+, spin 1/2), 3.94 eV for Dy on O (4+, spin 1/2), 1.16 eV for the O vacancy (+, spin 1/2), 1.33 eV for S on Dy (+), 3.21 eV for interstitial Dy (2+, spin 1/2), 5.90 eV for Dy on S (3+), 5.97 eV for Dy on O (3+), 2.06 eV for the S vacancy (+, spin 1/2), 7.52 eV for O on Dy (3+), 8.02 eV for Dy on S (2+, spin 1/2), 8.45 eV for Dy on O (2+, spin 1/2), 5.99 eV for O on Dy (+), 9.78 eV for Dy on O (+, spin 1) and 10.56 eV for Dy on S (+, spin 1). Where a defect costs more at a greater charge, by these energies it never takes that charge with the Fermi level in the gap. For a lower form of O on Dy (+) and a lower form of O on Dy (3+) there is only a rough estimate from PBEsol, by which each would pin the Fermi level later. Around the O vacancy (2+), its 4 nearest Dy (at first 2.21 to 2.27 Å away) move about 0.3 Å outwards.", "n-type limit: −0.44 eV, counted from the conduction-band bottom into the gap, and so inside the band. Only with the Fermi level there would the Dy vacancy (3−) cost nothing. This is with chemical potentials, counted from the elements at 0 K, of −2.09 eV for Dy, −5.49 eV for O and −2.63 eV for S, in equilibrium with solid Dy₂O₂S from the Materials Project, solid Dy₂S₃ (structure by analogy) and solid Dy₅S₇ from the Materials Project. The limit depends on how stable solid Dy₂S₃ really is, for which only a predicted structure was used.", "In that growth, with the Fermi level at the conduction-band bottom, the formation energies, in the order in which the acceptors would pin it, are 1.32 eV for the Dy vacancy (3−), 4.37 eV for O on Dy (5−), 2.64 eV for interstitial O (3−, spin 1/2), 1.87 eV for interstitial O (2−), 4.95 eV for S on Dy (5−), 2.02 eV for interstitial S (2−), 5.03 eV for S on Dy (4−, spin 1/2), 4.47 eV for S on Dy (3−), 6.02 eV for O on Dy (4−, spin 1/2), 3.48 eV for the S vacancy (2−, spin 1), 5.42 eV for O on Dy (3−), 3.95 eV for the Dy vacancy (2−, spin 1/2), 2.83 eV for the S vacancy (−, spin 1/2), 9.06 eV for Dy on S (3−), 9.26 eV for Dy on O (3−), 3.09 eV for interstitial S (−, spin 1/2), 6.40 eV for S on Dy (2−, spin 1/2), 3.32 eV for interstitial O (−, spin 1/2), 8.07 eV for O on Dy (2−, spin 1/2), 8.18 eV for Dy on O (2−, spin 1/2), 7.35 eV for S on Dy (−), 7.49 eV for Dy on S (−), 7.94 eV for Dy on O (−) and 10.39 eV for O on Dy (−). Where a defect costs more at a greater charge, by these energies it never takes that charge with the Fermi level in the gap. Around the Dy vacancy (3−), its nearest O (at first 2.21 Å away) moves about 0.15 Å outwards, and its 2 nearest S (at first 2.70 Å away) move about 0.05 Å outwards.", "HSE06 often falls short in a gap this wide. DD-RSH-CAM, a hybrid whose exact exchange follows the crystal's screening in r²SCAN, puts the band edges 3.6 eV apart, by our DFT code and without spin–orbit coupling. In oxides that is often 0.5 eV or more too wide. With its edges in place of HSE06's, the same defects would give a p-type limit of 0.70 eV. In our tests on four oxides and nitrides, published n-type limits lay within about 0.2 eV of DD-RSH-CAM's, and three p-type ones between the two hybrids'.", "O on Dy (4+), O on Dy (2+), S on Dy (3+) and S on Dy (2+) are left out, since each doesn't hold that charge here, and takes electrons from the valence band or from distant atoms. Dy on S (2−) is left out, since it doesn't hold that charge here, and gives electrons to the conduction band or to distant atoms. Whether a defect holds a charge was tested only in PBEsol or r²SCAN, so a state that is left out might be held with the Fermi level between r²SCAN's band edge and HSE06's. The n-type limit lies beyond r²SCAN's own band edge, so such a state could pin the Fermi level sooner. A hole or an electron in a wide orbital that is made of a band's own states is taken to move with that band's edge from r²SCAN to HSE06. The formation energies above include that change, which is 1.66 eV for O on Dy (3+), 0.27 eV for the S vacancy (2−, spin 1), 0.14 eV for the S vacancy (−, spin 1/2), 0.41 eV for the Dy vacancy (2−, spin 1/2), 0.14 eV for interstitial O (3−, spin 1/2), 0.41 eV for O on Dy (2−, spin 1/2), 0.27 eV for Dy on O (−), 0.82 eV for Dy on O (3−), 0.27 eV for Dy on O (2−, spin 1/2) and 0.54 eV for Dy on S (3−).", "Another form of this crystal is 3 meV per atom lower, so this one may be unstable to a distortion that this supercell can't hold."]}, "run_times": {"this_property": ["Our DFT code, r²SCAN single point (20 atoms, 24 k-points): 19 s on 4 vCPUs (Intel Xeon).", "Our DFT code, HSE06 single point (20 atoms, 24 k-points): 2.0 min on 16 vCPUs (AMD EPYC).", "Our DFT code, r²SCAN single point with band energies (20 atoms, 64 k-points, bands at 4 k-points): 28 s on 4 vCPUs (Intel Xeon).", "Our DFT code, r²SCAN DFPT Γ-point phonons, permittivity and Born charges with their ground state (20 atoms, 40 k-points, 384-point k-mesh for the field's response in a reduced basis): 12 min on 16 vCPUs (AMD EPYC).", "pydefect, finite-size charge corrections, 168 runs: 1 to 4 s each on 4 vCPUs, summing to 5.0 min.", "Our DFT code, r²SCAN DFPT permittivity and Born charges with their ground state (20 atoms, 40 k-points, 384-point k-mesh for the field's response in a reduced basis): 9.8 min on 16 vCPUs (Intel Xeon).", "Our DFT code, RPA@r²SCAN dielectric matrix at one q-point with its ground state (20 atoms, 2 k-points, 1,655 empty bands, 150 eV screening cutoff): 70 s on 16 vCPUs (Intel Xeon).", "Our DFT code, DD-RSH-CAM single point (20 atoms, 24 k-points): 2.7 min on 16 vCPUs (Intel Xeon).", "Its runs, timed or not, include those on the perfect crystal, and any on an element, but not those behind its hull of competing phases."]}}